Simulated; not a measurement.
{"material": "amorphous SiO₂/largely crystalline HfO₂ with an oxide layer of 75% Sn and 25% Al", "family": "dipole layers between amorphous silica and largely crystalline hafnia", "design": {"dopant": "Sn", "codopant": "Al", "share": 25}, "added_cations_1e14_per_cm2": {"Al": 1.81, "Sn": 5.44}, "method": "Learned potentials made this structure. NEP89 quenched the two films, and PET-MAD relaxed them, and then, with every mass set to 25 u, melted the middle of the stack at 5000 K, held it at 3200 K for 4.5 ps, cooled it to 1400 K in 9 ps and then to 100 K, and relaxed it. r²SCAN in our DFT code at 500 eV (PAW, Γ point, dipole correction) then relaxed it for up to 12 steps, towards 0.12 eV/Å. Atoms tagged 0 stayed where the potentials put them, and those tagged 2 moved as one body. The undoped stacks' and crystalline oxides' values were calculated beforehand in our DFT code, with the same PAW files. A threshold shift is the vacuum step of a blank, which is the same stack with a layer of HfO₂, less this stack's.", "check_against_measurements": {"summary": "This method missed its check against measured shifts twice. At first, against the stack with no layer, only three of La, Al, Y, Mg and Sc had the right sign, where four were asked. The blank was brought in after that, and Ti, Ta, Sr and three lanthanides were tried, the last with Y standing in for them in the melt. Differences between layers were then 0.32 V off (root mean square), where 0.25 was allowed and predicting no change gives 0.44. Against the blank, ten of the 11 shifts were too negative, and two of the three measured as positive weren't reproduced. The most negative shift was about twice the largest reported for it, and for the four new elements with negative measured shifts, differences were no better than predicting none. So the check supports a large change's direction, and not its size. Most measured doses are unknown, and two values are inferred from abstracts. The other elements, and the gap, thickness and energy, are unchecked.", "properties": {"threshold shift": {"bar": "missed, with differences between layers 0.32 V off, where 0.25 was allowed and predicting no change gives 0.44, and two of three measured positive shifts not reproduced", "least_change_taken_as_resolved": "0.75 V"}}}, "limits": "There is no silicon channel, gate metal or fixed charge, and the layer was put at the interface by hand. The potentials have no explicit long-range electrostatics. PET-MAD's energies favour large dipoles more than r²SCAN's do, so it probably exaggerates differences between layers. The slab's free faces can set its gap. The melt's height is fixed by an assumed volume for each oxide, which the added thickness mostly repeats.", "zero_of_the_shifts": "The blank only adds HfO₂ to HfO₂, which should shift nothing, yet its vacuum step lies 0.26 ± 0.05 V from that of the stack with no layer, for an unknown cause. So the zero of these shifts is unsure by about that much, and those from the blank were mostly more negative than the measured ones.", "cells": 117, "threshold_shift_V": {"mean": 0.015, "standard_error": 0.067}, "added_thickness_angstrom": {"mean": 2.639, "standard_error": 0.023}, "slab_gap_r2SCAN_plus_HSE06_opening_eV": {"mean": 3.709, "standard_error": 0.051}, "energy_per_cation_from_crystalline_oxide_eV": {"mean": 0.738, "standard_error": 0.035}, "single_cells_shifts_V": [-0.17, -1.13, 0.64, 0.58, -0.25, -0.22, -0.41, -0.6, -0.11, 0.39, 0.38, -0.32, -0.63, -0.03, -0.01, 0.98, 0.62, -1.53, 0.39, 0.62, -0.26, -0.15, 0.44, 0.13, -0.05, 0.98, -0.77, 0.04, -0.41, -0.47, 0.72, 1.34, 1.2, 0.93, -0.46, 0.5, -0.07, -0.25, 0.25, 1.78, 0.65, -0.39, 0.87, 0.33, -2.07, -0.42, -1.19, -0.52, 1.04, -0.38, -1.8, -0.45, 1.57, -0.12, -0.14, -0.16, -0.57, 0.33, -0.54, 0.03, -0.83, 0.32, 0.27, 0.05, 0.39, 0.39, 0.68, 0.69, 0.52, -0.28, -0.85, 0.09, -0.92, 0.46, -0.27, -0.17, -0.34, 1.7, 0.08, 0.4, -0.27, 1.5, 0.1, -0.64, -0.87, 0.15, -0.04, 0.95, 0.85, -0.6, 0.18, -1.39, 0.22, -0.23, 0.12, -0.01, 0.82, -0.33, -0.29, -0.39, -0.3, 0.59, -0.53, -0.67, 0.19, 1.72, -0.34, 0.28, -1.24, -0.16, -0.3, 1.16, 1.0, -1.1, -1.21, 0.24, -0.51], "report": "Means over 117 cells, each ± its standard error. Learned potentials melted, quenched and relaxed them, and r²SCAN relaxed their middles further.\nLeft out: 11 because the gap was under 0.2 eV.\nThreshold shift from the blank: +0.01 ± 0.07 V. Single cells scatter by 0.73 V, with quartiles of −0.41, −0.04 and +0.44 V.\nThat is a dipole of +0.01 ± 0.02 D for each added cation, counted positive where the hafnia's side is positive.\nFrom the stack with no layer, the shift would be +0.28 ± 0.08 V. The check against measurements didn't settle which zero is better.\nFormal ionic charges on the same atoms, with no electronic screening, would give −0.69 ± 0.31 V from the blank.\nIn 2 of the cells, HSE06 at fixed atoms moves the shift by −0.03 ± 0.02 V. That isn't included.\nMeasured with Al alone, in other stacks: +40 mV for each 10¹⁴/cm² (Suarez-Segovia et al., IEEE Electron Device Letters), and +0.12 V for 0.56 nm of its oxide (Zheng et al., IEEE Transactions on Electron Devices, 2022).\nNo measured shift was compared for Sn.\nAl: effective coordination number 4.1, with Al–O bonds of 1.79 Å. Of its oxygens, 33% also bind Si and 52% Hf. Its depths have a standard deviation of 2.0 Å.\nSn: effective coordination number 4.8, with Sn–O bonds of 2.02 Å. Of its oxygens, 35% also bind Si and 57% Hf. Its depths have a standard deviation of 1.9 Å.\nAgainst the stack with no layer, Si–O–Si bridges change by −2.3 ± 0.2 a cell, and oxygens on just one Si by +4.8 ± 0.4. Against the blank, whose HfO₂ itself opens about two bridges, they change by −0.3 ± 0.2 and +0.7 ± 0.4.\nCells with an O–O bond: 3.\nThickness added to the stack with no layer: +2.64 ± 0.02 Å. The melt was held 2.57 Å taller, by an assumed 35.4 Å³ for each added cation with its oxygen, so this thickness mostly repeats an input.\nGap of the whole slab: 3.71 ± 0.05 eV, against 5.09 in the blank. It is r²SCAN's mean of 2.64 eV, plus the 1.07 eV that HSE06 adds in 2 of the cells.\nIn r²SCAN the highest filled state lies 95% on O, with 40% in the two unmelted outer layers. In r²SCAN the lowest empty state lies 57% on O, 34% on Sn, 5% on Hf, with 2% in the two unmelted outer layers. A state's shares are as our DFT code divides it among the atoms, and another division would give other shares.\nEnergy to take in a cation from Al₂O₃ (space group 167, relaxed in r²SCAN in VASP) and SnO₂ (space group 136, relaxed in r²SCAN in VASP): +0.74 ± 0.04 eV. It includes what the fast quench leaves in the glass.\nr²SCAN's root mean square force on the melted atoms was 0.22 eV/Å before it relaxed them. The largest force left in a cell has a median of 0.10 eV/Å, and is at most 2.36.", "run_times": ["melt and quench of 2 cells with the learned potential PET-MAD, 64 runs (167 atoms): 3,048 to 6,376 s each on 4 vCPUs (AMD EPYC, Intel Xeon).", "r²SCAN relaxation in our DFT code, 128 runs (167 atoms): 121 to 1,069 s each on 16 vCPUs (AMD EPYC, Intel Xeon).", "HSE06 single point in our DFT code, 2 runs (167 atoms): 649 to 962 s each on 16 vCPUs (Intel Xeon)."]}